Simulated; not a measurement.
{"material": "amorphous Pr₀.₇Al₀.₃O₁.₅ on GaN", "family": "amorphous insulators on GaN and silicon carbide", "design": {"channel": "GaN", "host": "Pr", "guest": "Al", "share": 0.3, "nitrogen": 0}, "what": "one periodic stack of amorphous Pr₀.₇Al₀.₃O₁.₅ and GaN(0001), with two interfaces", "formula": "Al12Ga120Pr28H18N120O69", "method": "Quenched from the melt with the learned potential PET-MAD, and partly relaxed in r²SCAN (our DFT code) with the channel's inner planes held. The barriers use this stack's line-up, HSE06 edges for the channel, and dielectric-dependent PBE0 edges for the vibrating glass. The channel is two mirrored halves, whose backs are capped with hydrogen and face each other across a gap.", "check_against_measurements": {"summary": "Barriers for holes were compared with 18 photoemission values from three groups, mostly of simple oxides on GaN. A change of insulator within one group's values was 0.63 eV off, against 1.03 eV for predicting no change, but among the metal oxides alone it was hardly better than predicting no change. Barriers for electrons failed the same check (1.6 eV off, no better than no change), and oxynitrides, the interface's own dipole and the other properties are unchecked.", "properties": {"barrier for holes": {"bar": "missed, with an error in a change of 0.63 eV, where 0.5 was allowed and predicting no change gives 1.03", "least_change_taken_as_resolved": "0.65 eV"}}, "failed": {"barrier for electrons": "an error in a change of 1.63 eV, against a bar of 0.50 and 1.60 for predicting no change"}}, "known_limit": "Against 12 measured cases on GaN and SiC, ten of this method's conduction edges were within about 0.8 eV, as often high as low. MgO's was about 3 eV too low, and that of an oxide of Al and Ti 1.5 eV too high. So a change in the barrier for electrons between insulators was no better than predicting none. Where our DFT code holds a lanthanide's 4f shell in the core, it uses pslibrary's PAW files with an added f projector. That projector was set by agreement with VASP, so a repeat in VASP isn't wholly independent.", "caveats": ["The learned potential treated Pr as La. DFT has Pr with its 4f shell in the core, so the edges leave out any 4f levels.", "By our own rule, a cell is partly crystallised if its cations' strongest Bragg peak is over half a perfect crystal's. Glassy ones have 0.15 to 0.4 of it, and some lie between.", "The hybrid's gaps of these glasses can miss those of real films by about 2 eV either way. Silica's is 9.9 eV against a measured 8.9 (Afanas'ev and Stesmans, 2000), and MgO's barriers on GaN are 2.3 eV for holes and 0.1 for electrons, against a measured 1.2 and 2.8 (Supardan and colleagues, 2019)."], "quench_ps": 13.8, "partly_crystallised": false, "strongest_bragg_peak_of_the_cations": 0.348, "barriers_ev": {"electrons": 2.113, "holes": 0.079}, "r2scan_gap_at_one_k_point_ev": 1.402, "largest_force_left_ev_angstrom": 0.268, "structure_from_learned_potential": {"lattice_angstrom": [[9.567, 5.524, 0.0], [-9.567, 5.524, 0.0], [0.0, 0.0, 47.174]], "sites_fractional": [["Ga", 0.0053, 0.5035, 0.5938], ["Ga", 0.1718, 0.835, 0.5947], ["Ga", 0.0038, 0.002, 0.5966], ["Ga", 0.1703, 0.3344, 0.5871], ["Ga", 0.3372, 0.6662, 0.5909], ["Ga", 0.3423, 0.1689, 0.599], ["Ga", 0.5033, 0.4991, 0.5959], ["Ga", 0.6779, 0.8325, 0.5962], ["Ga", 0.5068, 0.993, 0.5961], ["Ga", 0.6682, 0.3349, 0.5957], ["Ga", 0.8344, 0.6625, 0.5839], ["Ga", 0.8428, 0.1676, 0.5968], ["N", 0.1692, 0.6693, 0.5796], ["N", 0.3393, 0.0019, 0.5827], ["N", 0.1727, 0.1662, 0.5827], ["N", 0.3388, 0.4982, 0.5797], ["N", 0.51, 0.8296, 0.5805], ["N", 0.5018, 0.3328, 0.5817], ["N", 0.6672, 0.6632, 0.5798], ["N", 0.8394, 0.0014, 0.5817], ["N", 0.6731, 0.1676, 0.5833], ["N", 0.8368, 0.4962, 0.5796], ["N", 0.003, 0.8341, 0.5813], ["N", 0.0041, 0.3367, 0.5804], ["Ga", 0.1666, 0.6673, 0.5389], ["Ga", 0.3352, 0.0012, 0.5407], ["Ga", 0.1682, 0.1647, 0.5397], ["Ga", 0.3355, 0.5009, 0.5383], ["Ga", 0.5022, 0.8342, 0.5395], ["Ga", 0.4997, 0.3328, 0.5404], ["Ga", 0.6635, 0.6666, 0.5384], ["Ga", 0.8336, 0.0002, 0.5403], ["Ga", 0.6673, 0.1663, 0.5409], ["Ga", 0.8331, 0.4964, 0.5381], ["Ga", 0.0032, 0.8363, 0.5388], ["Ga", 0.9985, 0.3331, 0.5388], ["N", 0.0, 0.5, 0.5261], ["N", 0.1667, 0.8333, 0.5261], ["N", 0.0, 0.0, 0.5261], ["N", 0.1667, 0.3333, 0.5261], ["N", 0.3333, 0.6667, 0.5261], ["N", 0.3333, 0.1667, 0.5261], ["N", 0.5, 0.5, 0.5261], ["N", 0.6667, 0.8333, 0.5261], ["N", 0.5, 0.0, 0.5261], ["N", 0.6667, 0.3333, 0.5261], ["N", 0.8333, 0.6667, 0.5261], ["N", 0.8333, 0.1667, 0.5261], ["Ga", 0.0, 0.5, 0.4847], ["Ga", 0.1667, 0.8333, 0.4847], ["Ga", 0.0, 0.0, 0.4847], ["Ga", 0.1667, 0.3333, 0.4847], ["Ga", 0.3333, 0.6667, 0.4847], ["Ga", 0.3333, 0.1667, 0.4847], ["Ga", 0.5, 0.5, 0.4847], ["Ga", 0.6667, 0.8333, 0.4847], ["Ga", 0.5, 0.0, 0.4847], ["Ga", 0.6667, 0.3333, 0.4847], ["Ga", 0.8333, 0.6667, 0.4847], ["Ga", 0.8333, 0.1667, 0.4847], ["N", 0.1667, 0.6667, 0.4711], ["N", 0.3333, 1.0, 0.4711], ["N", 0.1667, 0.1667, 0.4711], ["N", 0.3333, 0.5, 0.4711], ["N", 0.5, 0.8333, 0.4711], ["N", 0.5, 0.3333, 0.4711], ["N", 0.6667, 0.6667, 0.4711], ["N", 0.8333, 1.0, 0.4711], ["N", 0.6667, 0.1667, 0.4711], ["N", 0.8333, 0.5, 0.4711], ["N", 0.0, 0.8333, 0.4711], ["N", 1.0, 0.3333, 0.4711], ["Ga", 0.1667, 0.6667, 0.4296], ["Ga", 0.3333, 1.0, 0.4296], ["Ga", 0.1667, 0.1667, 0.4296], ["Ga", 0.3333, 0.5, 0.4296], ["Ga", 0.5, 0.8333, 0.4296], ["Ga", 0.5, 0.3333, 0.4296], ["Ga", 0.6667, 0.6667, 0.4296], ["Ga", 0.8333, 1.0, 0.4296], ["Ga", 0.6667, 0.1667, 0.4296], ["Ga", 0.8333, 0.5, 0.4296], ["Ga", 0.0, 0.8333, 0.4296], ["Ga", 1.0, 0.3333, 0.4296], ["N", 0.0, 0.5, 0.416], ["N", 0.1667, 0.8333, 0.416], ["N", 0.0, 0.0, 0.416], ["N", 0.1667, 0.3333, 0.416], ["N", 0.3333, 0.6667, 0.416], ["N", 0.3333, 0.1667, 0.416], ["N", 0.5, 0.5, 0.416], ["N", 0.6667, 0.8333, 0.416], ["N", 0.5, 0.0, 0.416], ["N", 0.6667, 0.3333, 0.416], ["N", 0.8333, 0.6667, 0.416], ["N", 0.8333, 0.1667, 0.416], ["Ga", 0.0, 0.5, 0.3745], ["Ga", 0.1667, 0.8333, 0.3745], ["Ga", 0.0, 0.0, 0.3745], ["Ga", 0.1667, 0.3333, 0.3745], ["Ga", 0.3333, 0.6667, 0.3745], ["Ga", 0.3333, 0.1667, 0.3745], ["Ga", 0.5, 0.5, 0.3745], ["Ga", 0.6667, 0.8333, 0.3745], ["Ga", 0.5, 0.0, 0.3745], ["Ga", 0.6667, 0.3333, 0.3745], ["Ga", 0.8333, 0.6667, 0.3745], ["Ga", 0.8333, 0.1667, 0.3745], ["N", 0.1667, 0.6667, 0.361], ["N", 0.3333, 1.0, 0.361], ["N", 0.1667, 0.1667, 0.361], ["N", 0.3333, 0.5, 0.361], ["N", 0.5, 0.8333, 0.361], ["N", 0.5, 0.3333, 0.361], ["N", 0.6667, 0.6667, 0.361], ["N", 0.8333, 1.0, 0.361], ["N", 0.6667, 0.1667, 0.361], ["N", 0.8333, 0.5, 0.361], ["N", 0.0, 0.8333, 0.361], ["N", 1.0, 0.3333, 0.361], ["H", 0.3333, 1.0, 0.3394], ["H", 0.1667, 0.1667, 0.3394], ["H", 0.3333, 0.5, 0.3394], ["H", 0.5, 0.8333, 0.3394], ["H", 0.6667, 0.6667, 0.3394], ["H", 0.6667, 0.1667, 0.3394], ["H", 0.8333, 0.5, 0.3394], ["H", 0.0, 0.8333, 0.3394], ["H", 1.0, 0.3333, 0.3394], ["Ga", 0.0009, 0.5016, 0.0095], ["Ga", 0.1662, 0.8326, 0.9995], ["Ga", 0.9941, 0.9925, 0.9992], ["Ga", 0.1655, 0.3322, 0.9986], ["Ga", 0.326, 0.6564, 0.9981], ["Ga", 0.3452, 0.1666, 0.999], ["Ga", 0.4969, 0.4953, 0.9981], ["Ga", 0.6653, 0.8307, 0.0002], ["Ga", 0.4991, 0.9968, 0.0082], ["Ga", 0.6774, 0.338, 0.9968], ["Ga", 0.8307, 0.6659, 0.0026], ["Ga", 0.8284, 0.1581, 0.9984], ["N", 0.1682, 0.6685, 0.0148], ["N", 0.3324, 0.9973, 0.0145], ["N", 0.1698, 0.1636, 0.0113], ["N", 0.3316, 0.4949, 0.0131], ["N", 0.4945, 0.8264, 0.013], ["N", 0.5089, 0.3353, 0.0123], ["N", 0.6609, 0.6627, 0.0144], ["N", 0.8312, 0.9972, 0.014], ["N", 0.6664, 0.1659, 0.0133], ["N", 0.8333, 0.5, 0.0151], ["N", 0.0005, 0.8314, 0.0143], ["N", 0.996, 0.3295, 0.0131], ["Ga", 0.1695, 0.6695, 0.0562], ["Ga", 0.3314, 0.0002, 0.0561], ["Ga", 0.1672, 0.166, 0.0538], ["Ga", 0.3337, 0.499, 0.0545], ["Ga", 0.4995, 0.8302, 0.0556], ["Ga", 0.5016, 0.3344, 0.0541], ["Ga", 0.6649, 0.6656, 0.0552], ["Ga", 0.8334, 0.9993, 0.055], ["Ga", 0.6689, 0.1692, 0.0554], ["Ga", 0.8309, 0.4998, 0.0565], ["Ga", 0.0003, 0.8337, 0.0552], ["Ga", 1.0, 0.3304, 0.0557], ["N", 0.0, 0.5, 0.0686], ["N", 0.1667, 0.8333, 0.0686], ["N", 0.0, 0.0, 0.0686], ["N", 0.1667, 0.3333, 0.0686], ["N", 0.3333, 0.6667, 0.0686], ["N", 0.3333, 0.1667, 0.0686], ["N", 0.5, 0.5, 0.0686], ["N", 0.6667, 0.8333, 0.0686], ["N", 0.5, 0.0, 0.0686], ["N", 0.6667, 0.3333, 0.0686], ["N", 0.8333, 0.6667, 0.0686], ["N", 0.8333, 0.1667, 0.0686], ["Ga", 0.0, 0.5, 0.1101], ["Ga", 0.1667, 0.8333, 0.1101], ["Ga", 0.0, 0.0, 0.1101], ["Ga", 0.1667, 0.3333, 0.1101], ["Ga", 0.3333, 0.6667, 0.1101], ["Ga", 0.3333, 0.1667, 0.1101], ["Ga", 0.5, 0.5, 0.1101], ["Ga", 0.6667, 0.8333, 0.1101], ["Ga", 0.5, 0.0, 0.1101], ["Ga", 0.6667, 0.3333, 0.1101], ["Ga", 0.8333, 0.6667, 0.1101], ["Ga", 0.8333, 0.1667, 0.1101], ["N", 0.1667, 0.6667, 0.1237], ["N", 0.3333, 1.0, 0.1237], ["N", 0.1667, 0.1667, 0.1237], ["N", 0.3333, 0.5, 0.1237], ["N", 0.5, 0.8333, 0.1237], ["N", 0.5, 0.3333, 0.1237], ["N", 0.6667, 0.6667, 0.1237], ["N", 0.8333, 1.0, 0.1237], ["N", 0.6667, 0.1667, 0.1237], ["N", 0.8333, 0.5, 0.1237], ["N", 0.0, 0.8333, 0.1237], ["N", 1.0, 0.3333, 0.1237], ["Ga", 0.1667, 0.6667, 0.1652], ["Ga", 0.3333, 1.0, 0.1652], ["Ga", 0.1667, 0.1667, 0.1652], ["Ga", 0.3333, 0.5, 0.1652], ["Ga", 0.5, 0.8333, 0.1652], ["Ga", 0.5, 0.3333, 0.1652], ["Ga", 0.6667, 0.6667, 0.1652], ["Ga", 0.8333, 1.0, 0.1652], ["Ga", 0.6667, 0.1667, 0.1652], ["Ga", 0.8333, 0.5, 0.1652], ["Ga", 0.0, 0.8333, 0.1652], ["Ga", 1.0, 0.3333, 0.1652], ["N", 0.0, 0.5, 0.1787], ["N", 0.1667, 0.8333, 0.1787], ["N", 0.0, 0.0, 0.1787], ["N", 0.1667, 0.3333, 0.1787], ["N", 0.3333, 0.6667, 0.1787], ["N", 0.3333, 0.1667, 0.1787], ["N", 0.5, 0.5, 0.1787], ["N", 0.6667, 0.8333, 0.1787], ["N", 0.5, 0.0, 0.1787], ["N", 0.6667, 0.3333, 0.1787], ["N", 0.8333, 0.6667, 0.1787], ["N", 0.8333, 0.1667, 0.1787], ["Ga", 0.0, 0.5, 0.2202], ["Ga", 0.1667, 0.8333, 0.2202], ["Ga", 0.0, 0.0, 0.2202], ["Ga", 0.1667, 0.3333, 0.2202], ["Ga", 0.3333, 0.6667, 0.2202], ["Ga", 0.3333, 0.1667, 0.2202], ["Ga", 0.5, 0.5, 0.2202], ["Ga", 0.6667, 0.8333, 0.2202], ["Ga", 0.5, 0.0, 0.2202], ["Ga", 0.6667, 0.3333, 0.2202], ["Ga", 0.8333, 0.6667, 0.2202], ["Ga", 0.8333, 0.1667, 0.2202], ["N", 0.1667, 0.6667, 0.2338], ["N", 0.3333, 1.0, 0.2338], ["N", 0.1667, 0.1667, 0.2338], ["N", 0.3333, 0.5, 0.2338], ["N", 0.5, 0.8333, 0.2338], ["N", 0.5, 0.3333, 0.2338], ["N", 0.6667, 0.6667, 0.2338], ["N", 0.8333, 1.0, 0.2338], ["N", 0.6667, 0.1667, 0.2338], ["N", 0.8333, 0.5, 0.2338], ["N", 0.0, 0.8333, 0.2338], ["N", 1.0, 0.3333, 0.2338], ["H", 0.3333, 1.0, 0.2554], ["H", 0.1667, 0.1667, 0.2554], ["H", 0.3333, 0.5, 0.2554], ["H", 0.5, 0.8333, 0.2554], ["H", 0.6667, 0.6667, 0.2554], ["H", 0.6667, 0.1667, 0.2554], ["H", 0.8333, 0.5, 0.2554], ["H", 0.0, 0.8333, 0.2554], ["H", 1.0, 0.3333, 0.2554], ["O", 0.2764, 0.6262, 0.9615], ["Pr", 0.4983, 0.7202, 0.6595], ["O", 0.6544, 0.8108, 0.9617], ["O", 0.123, 0.0176, 0.784], ["O", 0.8214, 0.5613, 0.8533], ["O", 0.1257, 0.3189, 0.7652], ["O", 0.1776, 0.8425, 0.9612], ["Pr", 0.8812, 0.2105, 0.8536], ["Al", 0.8495, 0.5911, 0.8165], ["O", 0.5036, 0.9495, 0.6331], ["Pr", 0.0557, 0.6555, 0.8678], ["Pr", 0.2296, 0.8988, 0.807], ["Pr", 0.226, 0.255, 0.8062], ["O", 0.1918, 0.8765, 0.8951], ["O", 0.7575, 0.4234, 0.8023], ["O", 0.0332, 0.1332, 0.833], ["O", 0.5057, 0.568, 0.6969], ["O", 0.2911, 0.9584, 0.7098], ["O", 0.5298, 0.9028, 0.6911], ["O", 0.9184, 0.6768, 0.7351], ["O", 0.8884, 0.2293, 0.9029], ["Al", 0.6549, 0.0725, 0.7023], ["O", 0.8701, 0.9154, 0.7517], ["Pr", 0.8323, 0.3258, 0.6615], ["O", 0.6985, 0.6902, 0.9146], ["O", 0.9785, 0.9727, 0.9607], ["O", 0.7122, 0.8073, 0.6335], ["Pr", 0.8926, 0.9294, 0.803], ["Pr", 0.5332, 0.385, 0.6668], ["O", 0.2899, 0.4586, 0.8422], ["Pr", 0.889, 0.7621, 0.6523], ["O", 0.7406, 0.9429, 0.8687], ["Pr", 0.9907, 0.7828, 0.9323], ["O", 0.5067, 0.5083, 0.9585], ["O", 0.5217, 0.2845, 0.8927], ["O", 0.8361, 0.1426, 0.6954], ["O", 0.82, 0.1467, 0.9601], ["Pr", 0.3115, 0.7775, 0.9273], ["Pr", 0.5141, 0.8931, 0.8646], ["Al", 0.1486, 0.5373, 0.6973], ["Al", 0.682, 0.351, 0.7693], ["O", 0.1598, 0.8113, 0.6341], ["O", 0.9003, 0.1957, 0.6338], ["O", 0.6464, 0.0412, 0.7392], ["O", 0.0099, 0.5239, 0.6329], ["O", 0.227, 0.5815, 0.7312], ["O", 0.0396, 0.5934, 0.9156], ["Pr", 0.2873, 0.3996, 0.7288], ["Pr", 0.3799, 0.8373, 0.7326], ["O", 0.3642, 0.1794, 0.6378], ["O", 0.967, 0.9455, 0.903], ["Pr", 0.0909, 0.9243, 0.7353], ["O", 0.7886, 0.0785, 0.7901], ["O", 0.3043, 0.6374, 0.6285], ["O", 0.7584, 0.6738, 0.8023], ["Pr", 0.1789, 0.1561, 0.9411], ["Pr", 0.5641, 0.1924, 0.9289], ["Al", 0.601, 0.5568, 0.7844], ["Pr", 0.9129, 0.1423, 0.7449], ["O", 0.5305, 0.7204, 0.8256], ["O", 0.9018, 0.8699, 0.6903], ["O", 0.139, 0.3202, 0.9601], ["O", 0.4794, 0.8855, 0.7842], ["Pr", 0.97, 0.378, 0.9395], ["O", 0.7516, 0.5332, 0.6903], ["O", 0.2411, 0.6922, 0.6778], ["Pr", 0.78, 0.9874, 0.9241], ["O", 0.1973, 0.8045, 0.7617], ["O", 0.8079, 0.6548, 0.9644], ["O", 0.5456, 0.9774, 0.9143], ["O", 0.6071, 0.1859, 0.6846], ["O", 0.5586, 0.5363, 0.8647], ["Pr", 0.5755, 0.3039, 0.8456], ["O", 0.0049, 0.8555, 0.8424], ["O", 0.6891, 0.3802, 0.6333], ["O", 0.7391, 0.3495, 0.9602], ["Al", 0.4682, 0.5468, 0.8365], ["O", 0.5722, 0.1766, 0.7787], ["Pr", 0.0205, 0.1334, 0.6719], ["O", 0.5037, 0.5168, 0.6341], ["Al", 0.6265, 0.0534, 0.777], ["O", 0.3253, 0.1329, 0.8319], ["O", 0.4805, 0.4421, 0.8092], ["O", 0.2727, 0.6013, 0.7952], ["Al", 0.6635, 0.6621, 0.9508], ["O", 0.9747, 0.492, 0.6973], ["Al", 0.22, 0.5641, 0.8317], ["Pr", 0.7769, 0.7507, 0.8693], ["O", 0.8214, 0.392, 0.7449], ["O", 0.2335, 0.2602, 0.8991], ["Al", 0.8557, 0.5172, 0.7174], ["O", 0.0186, 0.9859, 0.6348], ["O", 0.6434, 0.1382, 0.8504], ["O", 0.6132, 0.4598, 0.7561], ["O", 0.3787, 0.1645, 0.9606], ["Al", 0.1736, 0.6628, 0.6434], ["Pr", 0.4211, 0.4879, 0.9047], ["Pr", 0.7169, 0.7008, 0.7254], ["O", 0.3978, 0.6788, 0.8945], ["Al", 0.4561, 0.7203, 0.7924], ["O", 0.025, 0.6709, 0.8062], ["Pr", 0.3769, 0.9969, 0.6643], ["Pr", 0.1577, 0.0504, 0.8708], ["O", 0.1258, 0.1555, 0.717], ["Pr", 0.0626, 0.5553, 0.7701], ["O", 0.1633, 0.3915, 0.6877], ["O", 0.2722, 0.7408, 0.8427], ["O", 0.5336, 0.6563, 0.7673], ["O", 0.043, 0.4594, 0.8409]]}, "structure_after_r2scan": {"lattice_angstrom": [[9.567, 5.524, 0.0], [-9.567, 5.524, 0.0], [0.0, 0.0, 47.174]], "sites_fractional": [["Ga", 0.0017, 0.5014, 0.5938], ["Ga", 0.168, 0.8349, 0.5947], ["Ga", 0.0001, 0.0018, 0.598], ["Ga", 0.1682, 0.3349, 0.5883], ["Ga", 0.3336, 0.666, 0.5914], ["Ga", 0.3392, 0.1695, 0.599], ["Ga", 0.4996, 0.5001, 0.5965], ["Ga", 0.6729, 0.8322, 0.5972], ["Ga", 0.5017, 0.992, 0.597], ["Ga", 0.6647, 0.3366, 0.5967], ["Ga", 0.8328, 0.6628, 0.5854], ["Ga", 0.8372, 0.1669, 0.5974], ["N", 0.1659, 0.6689, 0.5795], ["N", 0.3359, 0.002, 0.5826], ["N", 0.169, 0.1659, 0.5829], ["N", 0.3356, 0.4987, 0.5796], ["N", 0.5066, 0.8295, 0.5808], ["N", 0.4993, 0.3342, 0.5818], ["N", 0.6661, 0.6643, 0.5805], ["N", 0.8357, 0.001, 0.5823], ["N", 0.6683, 0.1677, 0.5836], ["N", 0.8338, 0.4962, 0.5798], ["N", 0.0003, 0.8353, 0.5814], ["N", 0.0009, 0.3345, 0.5806], ["Ga", 0.1664, 0.6674, 0.5391], ["Ga", 0.335, 0.0013, 0.541], ["Ga", 0.1677, 0.1648, 0.5403], ["Ga", 0.335, 0.5007, 0.5387], ["Ga", 0.502, 0.8342, 0.54], ["Ga", 0.4995, 0.3331, 0.5408], ["Ga", 0.6637, 0.6667, 0.5391], ["Ga", 0.8333, 0.0001, 0.541], ["Ga", 0.6666, 0.1664, 0.5415], ["Ga", 0.8327, 0.4968, 0.5386], ["Ga", 0.0026, 0.8361, 0.5393], ["Ga", 0.9984, 0.3328, 0.5392], ["N", 0.0, 0.5, 0.5261], ["N", 0.1667, 0.8333, 0.5261], ["N", 0.0, 0.0, 0.5261], ["N", 0.1667, 0.3333, 0.5261], ["N", 0.3333, 0.6667, 0.5261], ["N", 0.3333, 0.1667, 0.5261], ["N", 0.5, 0.5, 0.5261], ["N", 0.6667, 0.8333, 0.5261], ["N", 0.5, 0.0, 0.5261], ["N", 0.6667, 0.3333, 0.5261], ["N", 0.8333, 0.6667, 0.5261], ["N", 0.8333, 0.1667, 0.5261], ["Ga", 0.0, 0.5, 0.4847], ["Ga", 0.1667, 0.8333, 0.4847], ["Ga", 0.0, 0.0, 0.4847], ["Ga", 0.1667, 0.3333, 0.4847], ["Ga", 0.3333, 0.6667, 0.4847], ["Ga", 0.3333, 0.1667, 0.4847], ["Ga", 0.5, 0.5, 0.4847], ["Ga", 0.6667, 0.8333, 0.4847], ["Ga", 0.5, 0.0, 0.4847], ["Ga", 0.6667, 0.3333, 0.4847], ["Ga", 0.8333, 0.6667, 0.4847], ["Ga", 0.8333, 0.1667, 0.4847], ["N", 0.1667, 0.6667, 0.4711], ["N", 0.3333, 1.0, 0.4711], ["N", 0.1667, 0.1667, 0.4711], ["N", 0.3333, 0.5, 0.4711], ["N", 0.5, 0.8333, 0.4711], ["N", 0.5, 0.3333, 0.4711], ["N", 0.6667, 0.6667, 0.4711], ["N", 0.8333, 1.0, 0.4711], ["N", 0.6667, 0.1667, 0.4711], ["N", 0.8333, 0.5, 0.4711], ["N", 0.0, 0.8333, 0.4711], ["N", 1.0, 0.3333, 0.4711], ["Ga", 0.1667, 0.6667, 0.4296], ["Ga", 0.3333, 1.0, 0.4296], ["Ga", 0.1667, 0.1667, 0.4296], ["Ga", 0.3333, 0.5, 0.4296], ["Ga", 0.5, 0.8333, 0.4296], ["Ga", 0.5, 0.3333, 0.4296], ["Ga", 0.6667, 0.6667, 0.4296], ["Ga", 0.8333, 1.0, 0.4296], ["Ga", 0.6667, 0.1667, 0.4296], ["Ga", 0.8333, 0.5, 0.4296], ["Ga", 0.0, 0.8333, 0.4296], ["Ga", 1.0, 0.3333, 0.4296], ["N", 0.0, 0.5, 0.416], ["N", 0.1667, 0.8333, 0.416], ["N", 0.0, 0.0, 0.416], ["N", 0.1667, 0.3333, 0.416], ["N", 0.3333, 0.6667, 0.416], ["N", 0.3333, 0.1667, 0.416], ["N", 0.5, 0.5, 0.416], ["N", 0.6667, 0.8333, 0.416], ["N", 0.5, 0.0, 0.416], ["N", 0.6667, 0.3333, 0.416], ["N", 0.8333, 0.6667, 0.416], ["N", 0.8333, 0.1667, 0.416], ["Ga", 0.0, 0.5, 0.3745], ["Ga", 0.1667, 0.8333, 0.3745], ["Ga", 0.0, 0.0, 0.3745], ["Ga", 0.1667, 0.3333, 0.3745], ["Ga", 0.3333, 0.6667, 0.3745], ["Ga", 0.3333, 0.1667, 0.3745], ["Ga", 0.5, 0.5, 0.3745], ["Ga", 0.6667, 0.8333, 0.3745], ["Ga", 0.5, 0.0, 0.3745], ["Ga", 0.6667, 0.3333, 0.3745], ["Ga", 0.8333, 0.6667, 0.3745], ["Ga", 0.8333, 0.1667, 0.3745], ["N", 0.1667, 0.6667, 0.361], ["N", 0.3333, 1.0, 0.361], ["N", 0.1667, 0.1667, 0.361], ["N", 0.3333, 0.5, 0.361], ["N", 0.5, 0.8333, 0.361], ["N", 0.5, 0.3333, 0.361], ["N", 0.6667, 0.6667, 0.361], ["N", 0.8333, 1.0, 0.361], ["N", 0.6667, 0.1667, 0.361], ["N", 0.8333, 0.5, 0.361], ["N", 0.0, 0.8333, 0.361], ["N", 1.0, 0.3333, 0.361], ["H", 0.3333, 1.0, 0.3394], ["H", 0.1667, 0.1667, 0.3394], ["H", 0.3333, 0.5, 0.3394], ["H", 0.5, 0.8333, 0.3394], ["H", 0.6667, 0.6667, 0.3394], ["H", 0.6667, 0.1667, 0.3394], ["H", 0.8333, 0.5, 0.3394], ["H", 0.0, 0.8333, 0.3394], ["H", 1.0, 0.3333, 0.3394], ["Ga", 0.0016, 0.5019, 0.0086], ["Ga", 0.1653, 0.8321, 0.9977], ["Ga", 0.9985, 0.9933, 0.002], ["Ga", 0.162, 0.3446, 0.9989], ["Ga", 0.3353, 0.666, 0.9973], ["Ga", 0.3314, 0.1702, 0.9974], ["Ga", 0.4982, 0.4986, 0.9974], ["Ga", 0.669, 0.8339, 0.9996], ["Ga", 0.4983, 0.9985, 0.0071], ["Ga", 0.6694, 0.3322, 0.9967], ["Ga", 0.8325, 0.6669, 0.0013], ["Ga", 0.8324, 0.1585, 0.9977], ["N", 0.1705, 0.6684, 0.0138], ["N", 0.3313, 0.0019, 0.0128], ["N", 0.1659, 0.1732, 0.0123], ["N", 0.3343, 0.5006, 0.0129], ["N", 0.5006, 0.8325, 0.0136], ["N", 0.5032, 0.3335, 0.0116], ["N", 0.663, 0.6642, 0.014], ["N", 0.833, 0.998, 0.0144], ["N", 0.6683, 0.1655, 0.0129], ["N", 0.831, 0.4974, 0.0138], ["N", 0.0017, 0.8276, 0.0152], ["N", 0.9919, 0.3294, 0.0147], ["Ga", 0.1699, 0.6696, 0.0553], ["Ga", 0.331, 0.0007, 0.055], ["Ga", 0.1671, 0.1683, 0.0539], ["Ga", 0.3341, 0.4999, 0.0541], ["Ga", 0.5004, 0.8313, 0.0553], ["Ga", 0.5005, 0.3339, 0.0534], ["Ga", 0.6653, 0.666, 0.0547], ["Ga", 0.8329, 0.9995, 0.055], ["Ga", 0.6691, 0.1687, 0.0549], ["Ga", 0.8307, 0.4996, 0.0555], ["Ga", 0.0002, 0.8323, 0.0554], ["Ga", 0.9992, 0.3304, 0.0558], ["N", 0.0, 0.5, 0.0686], ["N", 0.1667, 0.8333, 0.0686], ["N", 0.0, 0.0, 0.0686], ["N", 0.1667, 0.3333, 0.0686], ["N", 0.3333, 0.6667, 0.0686], ["N", 0.3333, 0.1667, 0.0686], ["N", 0.5, 0.5, 0.0686], ["N", 0.6667, 0.8333, 0.0686], ["N", 0.5, 0.0, 0.0686], ["N", 0.6667, 0.3333, 0.0686], ["N", 0.8333, 0.6667, 0.0686], ["N", 0.8333, 0.1667, 0.0686], ["Ga", 0.0, 0.5, 0.1101], ["Ga", 0.1667, 0.8333, 0.1101], ["Ga", 0.0, 0.0, 0.1101], ["Ga", 0.1667, 0.3333, 0.1101], ["Ga", 0.3333, 0.6667, 0.1101], ["Ga", 0.3333, 0.1667, 0.1101], ["Ga", 0.5, 0.5, 0.1101], ["Ga", 0.6667, 0.8333, 0.1101], ["Ga", 0.5, 0.0, 0.1101], ["Ga", 0.6667, 0.3333, 0.1101], ["Ga", 0.8333, 0.6667, 0.1101], ["Ga", 0.8333, 0.1667, 0.1101], ["N", 0.1667, 0.6667, 0.1237], ["N", 0.3333, 1.0, 0.1237], ["N", 0.1667, 0.1667, 0.1237], ["N", 0.3333, 0.5, 0.1237], ["N", 0.5, 0.8333, 0.1237], ["N", 0.5, 0.3333, 0.1237], ["N", 0.6667, 0.6667, 0.1237], ["N", 0.8333, 1.0, 0.1237], ["N", 0.6667, 0.1667, 0.1237], ["N", 0.8333, 0.5, 0.1237], ["N", 0.0, 0.8333, 0.1237], ["N", 1.0, 0.3333, 0.1237], ["Ga", 0.1667, 0.6667, 0.1652], ["Ga", 0.3333, 1.0, 0.1652], ["Ga", 0.1667, 0.1667, 0.1652], ["Ga", 0.3333, 0.5, 0.1652], ["Ga", 0.5, 0.8333, 0.1652], ["Ga", 0.5, 0.3333, 0.1652], ["Ga", 0.6667, 0.6667, 0.1652], ["Ga", 0.8333, 1.0, 0.1652], ["Ga", 0.6667, 0.1667, 0.1652], ["Ga", 0.8333, 0.5, 0.1652], ["Ga", 0.0, 0.8333, 0.1652], ["Ga", 1.0, 0.3333, 0.1652], ["N", 0.0, 0.5, 0.1787], ["N", 0.1667, 0.8333, 0.1787], ["N", 0.0, 0.0, 0.1787], ["N", 0.1667, 0.3333, 0.1787], ["N", 0.3333, 0.6667, 0.1787], ["N", 0.3333, 0.1667, 0.1787], ["N", 0.5, 0.5, 0.1787], ["N", 0.6667, 0.8333, 0.1787], ["N", 0.5, 0.0, 0.1787], ["N", 0.6667, 0.3333, 0.1787], ["N", 0.8333, 0.6667, 0.1787], ["N", 0.8333, 0.1667, 0.1787], ["Ga", 0.0, 0.5, 0.2202], ["Ga", 0.1667, 0.8333, 0.2202], ["Ga", 0.0, 0.0, 0.2202], ["Ga", 0.1667, 0.3333, 0.2202], ["Ga", 0.3333, 0.6667, 0.2202], ["Ga", 0.3333, 0.1667, 0.2202], ["Ga", 0.5, 0.5, 0.2202], ["Ga", 0.6667, 0.8333, 0.2202], ["Ga", 0.5, 0.0, 0.2202], ["Ga", 0.6667, 0.3333, 0.2202], ["Ga", 0.8333, 0.6667, 0.2202], ["Ga", 0.8333, 0.1667, 0.2202], ["N", 0.1667, 0.6667, 0.2338], ["N", 0.3333, 1.0, 0.2338], ["N", 0.1667, 0.1667, 0.2338], ["N", 0.3333, 0.5, 0.2338], ["N", 0.5, 0.8333, 0.2338], ["N", 0.5, 0.3333, 0.2338], ["N", 0.6667, 0.6667, 0.2338], ["N", 0.8333, 1.0, 0.2338], ["N", 0.6667, 0.1667, 0.2338], ["N", 0.8333, 0.5, 0.2338], ["N", 0.0, 0.8333, 0.2338], ["N", 1.0, 0.3333, 0.2338], ["H", 0.3333, 1.0, 0.2554], ["H", 0.1667, 0.1667, 0.2554], ["H", 0.3333, 0.5, 0.2554], ["H", 0.5, 0.8333, 0.2554], ["H", 0.6667, 0.6667, 0.2554], ["H", 0.6667, 0.1667, 0.2554], ["H", 0.8333, 0.5, 0.2554], ["H", 0.0, 0.8333, 0.2554], ["H", 1.0, 0.3333, 0.2554], ["O", 0.3423, 0.6772, 0.96], ["Pr", 0.4784, 0.7249, 0.6609], ["O", 0.6758, 0.8228, 0.9612], ["O", 0.091, 0.0226, 0.7854], ["O", 0.7708, 0.5504, 0.8504], ["O", 0.0945, 0.3155, 0.7658], ["O", 0.1722, 0.8254, 0.9599], ["Pr", 0.8433, 0.2191, 0.8509], ["Al", 0.8195, 0.6041, 0.8152], ["O", 0.4887, 0.9425, 0.6336], ["Pr", 0.0113, 0.6698, 0.8662], ["Pr", 0.2171, 0.9165, 0.8072], ["Pr", 0.1911, 0.2585, 0.8056], ["O", 0.1531, 0.8902, 0.8934], ["O", 0.7797, 0.4604, 0.794], ["O", 0.9968, 0.1396, 0.8336], ["O", 0.4676, 0.5697, 0.698], ["O", 0.2546, 0.9533, 0.7083], ["O", 0.5027, 0.9095, 0.6922], ["O", 0.8948, 0.684, 0.7365], ["O", 0.8432, 0.2269, 0.901], ["Al", 0.6232, 0.0802, 0.7037], ["O", 0.8366, 0.9219, 0.7523], ["Pr", 0.8212, 0.3281, 0.6627], ["O", 0.7064, 0.6986, 0.9134], ["O", 0.0046, 0.9674, 0.965], ["O", 0.6957, 0.8058, 0.6349], ["Pr", 0.8652, 0.938, 0.804], ["Pr", 0.5167, 0.3857, 0.667], ["O", 0.2378, 0.4572, 0.8383], ["Pr", 0.8664, 0.7622, 0.6553], ["O", 0.7114, 0.9498, 0.8679], ["Pr", 0.9905, 0.8112, 0.9315], ["O", 0.5141, 0.5167, 0.9582], ["O", 0.5098, 0.3148, 0.8949], ["O", 0.8029, 0.1444, 0.6969], ["O", 0.8423, 0.1474, 0.9594], ["Pr", 0.2823, 0.7555, 0.9233], ["Pr", 0.4837, 0.9003, 0.8631], ["Al", 0.1136, 0.5478, 0.6973], ["Al", 0.664, 0.3725, 0.7662], ["O", 0.1523, 0.8106, 0.6337], ["O", 0.8816, 0.1946, 0.6347], ["O", 0.608, 0.0502, 0.7407], ["O", 0.0011, 0.5179, 0.6324], ["O", 0.1811, 0.5875, 0.7316], ["O", 0.0253, 0.5985, 0.9137], ["Pr", 0.2446, 0.4037, 0.7271], ["Pr", 0.3449, 0.8396, 0.7329], ["O", 0.3575, 0.1804, 0.6376], ["O", 0.9546, 0.9965, 0.9099], ["Pr", 0.0624, 0.9361, 0.7363], ["O", 0.7568, 0.0903, 0.7911], ["O", 0.2934, 0.6338, 0.6286], ["O", 0.719, 0.6813, 0.8037], ["Pr", 0.1185, 0.1758, 0.9415], ["Pr", 0.5013, 0.1799, 0.9289], ["Al", 0.5617, 0.5698, 0.7849], ["Pr", 0.8786, 0.1473, 0.7462], ["O", 0.4876, 0.7202, 0.8268], ["O", 0.8744, 0.8792, 0.6925], ["O", 0.1238, 0.3686, 0.9617], ["O", 0.4453, 0.9044, 0.7873], ["Pr", 0.9189, 0.3762, 0.9364], ["O", 0.723, 0.5589, 0.6902], ["O", 0.2314, 0.6935, 0.6772], ["Pr", 0.739, 0.9866, 0.9205], ["O", 0.1706, 0.8264, 0.762], ["O", 0.8111, 0.6513, 0.9632], ["O", 0.4987, 0.9769, 0.9125], ["O", 0.5807, 0.1935, 0.6842], ["O", 0.507, 0.5174, 0.8628], ["Pr", 0.5352, 0.3113, 0.8468], ["O", 0.94, 0.8513, 0.8473], ["O", 0.6831, 0.3863, 0.634], ["O", 0.6967, 0.3168, 0.9588], ["Al", 0.416, 0.5421, 0.8365], ["O", 0.5543, 0.2046, 0.7797], ["Pr", 0.9818, 0.1222, 0.6739], ["O", 0.489, 0.5176, 0.6342], ["Al", 0.5957, 0.071, 0.7783], ["O", 0.2923, 0.1391, 0.8335], ["O", 0.4416, 0.4466, 0.8084], ["O", 0.2318, 0.6265, 0.7953], ["Al", 0.6717, 0.6688, 0.9496], ["O", 0.9513, 0.5321, 0.6913], ["Al", 0.1747, 0.5718, 0.8312], ["Pr", 0.7122, 0.736, 0.8659], ["O", 0.7864, 0.3966, 0.7387], ["O", 0.2198, 0.2706, 0.8997], ["Al", 0.8312, 0.5359, 0.7149], ["O", 0.006, 0.9877, 0.6362], ["O", 0.6043, 0.1436, 0.8488], ["O", 0.5917, 0.484, 0.7564], ["O", 0.3288, 0.1771, 0.9587], ["Al", 0.1617, 0.6599, 0.643], ["Pr", 0.4157, 0.4822, 0.9079], ["Pr", 0.6859, 0.7071, 0.7271], ["O", 0.4128, 0.6874, 0.8933], ["Al", 0.4176, 0.7335, 0.7937], ["O", 0.0016, 0.705, 0.8096], ["Pr", 0.3562, 0.994, 0.6642], ["Pr", 0.1103, 0.0616, 0.8709], ["O", 0.1042, 0.1619, 0.7166], ["Pr", 0.0183, 0.5825, 0.7702], ["O", 0.1004, 0.3871, 0.6886], ["O", 0.2363, 0.7461, 0.8457], ["O", 0.4974, 0.6727, 0.7682], ["O", 0.9995, 0.4708, 0.8414]]}, "definitions": "The barrier for holes is the channel's valence edge less the insulator's, and that for electrons is the insulator's conduction edge less the channel's. By our own rule, the glass's valence edge passes over one filled level for every 20 anions, which in oxides usually puts it 0.2 to 0.7 eV under the highest, and with nitrogen can put it further. Its conduction edge passes over up to as many empty levels that are spread over fewer than ten atoms.", "run_times": ["r²SCAN and HSE06 on the channel's crystal in our DFT code (4 atoms): 11 s on 16 vCPUs (Intel Xeon).", "melt, quench and vibrations of the glass with PET-MAD, 6 runs (100 atoms): 1,704 to 2,248 s each on 4 vCPUs (AMD EPYC).", "r²SCAN relaxation of the glass in our DFT code, 6 runs (100 atoms): 174 to 504 s each on 16 vCPUs (AMD EPYC).", "levels of the glass in our DFT code, once with HSE06 and twice with dielectric-dependent PBE0, 6 runs (100 atoms): 369 to 970 s each on 16 vCPUs (AMD EPYC, Intel Xeon).", "melt and quench of the insulator on the channel with PET-MAD, 10 runs (277 atoms): 796 to 1,995 s each on 16 vCPUs (AMD EPYC).", "r²SCAN relaxation of the stack in our DFT code, 10 runs (367 atoms): 469 to 1,145 s each on 16 vCPUs (Intel Xeon)."]}